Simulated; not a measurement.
{"formula": "Ag2Nb(S2)(P2S6)", "space_group": "Pnma", "property": "relaxed structure and ground state", "method": {"name": "PBEsol", "program": "VASP 6.6.1", "in_general": "The crystal is relaxed with density functional theory in VASP, a plane-wave PAW code, using PBEsol, a GGA functional, with spin. DFT starts from a learned potential's guess (PET-MAD or PET-OMat) where that lies near the starting structure, and from the starting structure too where the guess goes far. A few collinear magnetic orders are tried wherever a moment survives, and the relaxation keeps the starting symmetry unless such an order lowers it. All this is at 0 K, for perfectly ordered crystals, without zero-point energy, spin–orbit coupling, a Hubbard U or long-range dispersion forces. VASP gives the energies, forces and stresses, and our own optimiser moves the atoms and the cell, with the stress corrected for the finite cutoff."}, "values": {"volume_Å3_per_atom": 20.67, "density_g_per_cm3": 3.88, "formation_energy_eV_per_atom": -0.413, "band_gap_eV": 1.46, "least_direct_gap_eV": 1.51, "magnetic_order": "none"}, "structure": {"cell": {"a": 12.094, "b": 26.263, "c": 6.766}, "sites": [["Ag", "8d", 0.0608, 0.0501, 0.0332], ["Ag", "8d", 0.1586, 0.0392, 0.5296], ["Nb", "8d", 0.1385, 0.6953, 0.966], ["P", "8d", 0.1108, 0.6058, 0.3068], ["P", "8d", 0.1659, 0.6065, 0.6252], ["S", "4c", 0.0294, 0.25, 0.0578], ["S", "4c", 0.1931, 0.25, 0.4951], ["S", "4c", 0.2907, 0.25, 0.7373], ["S", "4c", 0.4333, 0.25, 0.1978], ["S", "8d", 0.0096, 0.665, 0.2464], ["S", "8d", 0.0246, 0.6227, 0.7775], ["S", "8d", 0.0294, 0.5365, 0.2887], ["S", "8d", 0.2491, 0.539, 0.6747], ["S", "8d", 0.2339, 0.1663, 0.1792], ["S", "8d", 0.2485, 0.6204, 0.1436]], "relaxed_in": "PBEsol", "starting_structure": "a measured one from the Crystallography Open Database", "before_relaxation": {"space_group": "Pnma", "cell": {"a": 12.219, "b": 26.372, "c": 6.752}, "sites": [["Ag", "8d", 0.0848, 0.0546, 0.0133], ["Ag", "8d", 0.1493, 0.0437, 0.5078], ["Nb", "8d", 0.1325, 0.6956, 0.9667], ["P", "8d", 0.1068, 0.6064, 0.3074], ["P", "8d", 0.1576, 0.6071, 0.6257], ["S", "4c", 0.0351, 0.25, 0.0604], ["S", "4c", 0.2002, 0.25, 0.4996], ["S", "4c", 0.2977, 0.25, 0.7404], ["S", "4c", 0.4388, 0.25, 0.1957], ["S", "8d", 0.005, 0.6645, 0.251], ["S", "8d", 0.0188, 0.6228, 0.7765], ["S", "8d", 0.0309, 0.5375, 0.2804], ["S", "8d", 0.2346, 0.5393, 0.6737], ["S", "8d", 0.2417, 0.1659, 0.1764], ["S", "8d", 0.2434, 0.6213, 0.1479]]}}, "measured": ["The calculation began from the structure of COD 1509676 (Wu and Bensch, Journal of Solid State Chemistry, 2008, doi:10.1016/j.jssc.2008.11.017)."], "notes_on_the_results": {"notes": ["Relaxed Ag₂Nb(S₂)(P₂S₆): space group Pnma, 104 atoms in the primitive cell, 20.67 Å³ per atom, 3.88 g/cm³", "Neighbours: Ag1 has 4 S (3 at 2.46 to 2.52 and 1 at 2.88 Å) and 1 Ag at 3.05 Å [AgS₄, with angles of 78 to 137°]. Ag2 has 5 S (4 at 2.53 to 2.65 and 1 at 3.01 Å) [distorted AgS₅ square pyramid]. Nb has 8 S at 2.47 to 2.68 Å and 1 Nb at 2.87 Å. P1 and P2 have 3 S at 2.02 to 2.07 Å and 1 P at 2.25 Å. S1, S2, S3 and S4 have 1 S at 2.02 Å and 2 Nb at 2.47 to 2.50 Å. S5 and S9 have 1 P at 2.02 Å and 1 Nb at 2.58 to 2.59 Å (P–S–Nb 90 to 91°). S6 and S10 have 1 P at 2.03 to 2.04 Å, 1 Ag at 2.52 to 2.53 Å and 1 Nb at 2.66 to 2.68 Å. S7 has 1 P at 2.07 Å and 4 Ag at 2.46 to 3.01 Å. S8 has 1 P at 2.06 Å and 3 Ag (1 at 2.51, 1 at 2.53 and 1 at 2.65 Å).", "DFT ends in this structure both from the starting structure and from a learned potential's guess.", "Formation energy: −0.413 eV per atom, from fcc Ag (space group Fm-3m), bcc Nb (space group Im-3m), black P (space group Cmce; measured enthalpies usually start from red P or else from white P, which lies higher) and orthorhombic S₈ (space group Fddd).", "Magnetism: no moments survive from a start with parallel spins.", "Band gap (PBEsol): 1.46 eV, indirect, from Γ to a point near k = (0.12, 0, 0.21). At their nearest, the two edges' k-points lie 0.20 Å⁻¹ apart. The least direct gap is 1.51 eV, at a point near k = (0, 0, 0.17). Here k is in the reciprocal axes of the conventional cell."]}, "run_times": {"this_calculation": ["The learned potential PET-MAD, first guess at the structure, which DFT may not use (104 atoms): 31 s on 4 vCPUs (AMD EPYC).", "VASP, PBEsol single point, 3 runs (104 atoms): from 40 min to 75 min (both of those: 4 k-points, spin-polarised, light settings) on 32 vCPUs, summing to 2.9 h.", "The learned potential PET-OMat, finite-difference Hessian to precondition DFT's relaxation, 2 runs (104 atoms): 32 to 43 s each on 4 vCPUs (AMD EPYC).", "VASP, PBEsol relaxation, 2 runs (104 atoms, 4 k-points): 1.7 h (6 steps) and 2.9 h (7 steps) on 32 vCPUs.", "VASP, PBEsol single point with band energies (104 atoms, 6 k-points, bands at 68 k-points): 3.0 h on 32 vCPUs (Intel Xeon).", "Together these used 334 vCPU-hours."]}}